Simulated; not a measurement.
{"material": "amorphous Ta₀.₆Al₀.₄O₂.₁ on GaN", "family": "amorphous insulators on GaN and silicon carbide", "design": {"channel": "GaN", "host": "Ta", "guest": "Al", "share": 0.4, "nitrogen": 0}, "what": "one periodic stack of amorphous Ta₀.₆Al₀.₄O₂.₁ and GaN(0001), with two interfaces", "formula": "Al14Ga120Ta22H18N120O85", "method": "Quenched from the melt with the learned potential PET-MAD, and partly relaxed in r²SCAN with the channel's inner planes held. The barriers use this stack's line-up, HSE06 edges for the channel, and dielectric-dependent PBE0 edges for the vibrating glass. The channel is two mirrored halves, whose backs are capped with hydrogen and face each other across a gap.", "check_against_measurements": {"summary": "Barriers for holes were compared with 18 photoemission values from three groups, mostly of simple oxides on GaN. A change of insulator within one group's values was 0.63 eV off, against 1.03 eV for predicting no change, but among the metal oxides alone it was hardly better than predicting no change. Barriers for electrons failed the same check (1.6 eV off, no better than no change), and oxynitrides, the interface's own dipole and the other properties are unchecked.", "properties": {"barrier for holes": {"bar": "missed, with an error in a change of 0.63 eV, where 0.5 was allowed and predicting no change gives 1.03", "least_change_taken_as_resolved": "0.65 eV"}}, "failed": {"barrier for electrons": "an error in a change of 1.63 eV, against a bar of 0.50 and 1.60 for predicting no change"}}, "known_limit": "Against 12 measured cases on GaN and SiC, ten of this method's conduction edges were within about 0.8 eV, as often high as low. MgO's was about 3 eV too low, and that of an oxide of Al and Ti 1.5 eV too high. So a change in the barrier for electrons between insulators was no better than predicting none.", "caveats": ["By our own rule, a cell is partly crystallised if its cations' strongest Bragg peak is over half a perfect crystal's. Glassy ones have 0.15 to 0.4 of it, and some lie between.", "The hybrid's gaps of these glasses can miss those of real films by about 2 eV either way. Silica's is 9.9 eV against a measured 8.9 (Afanas'ev and Stesmans, 2000), and MgO's barriers on GaN are 2.3 eV for holes and 0.1 for electrons, against a measured 1.2 and 2.8 (Supardan and colleagues, 2019)."], "against_photoemission": "This very pair wasn't compared. In the check's Ta₂O₅ on GaN, the insulator's conduction edge over the channel's valence edge is 0.78 eV above one group's measured value, and the barrier for holes is 0.44 eV above one group's measured value. This design may miss by another amount.", "quench_ps": 13.8, "partly_crystallised": false, "strongest_bragg_peak_of_the_cations": 0.232, "barriers_ev": {"electrons": 1.878, "holes": 1.336}, "r2scan_gap_at_one_k_point_ev": 2.073, "largest_force_left_ev_angstrom": 0.034, "structure_from_learned_potential": {"lattice_angstrom": [[9.567, 5.524, 0.0], [-9.567, 5.524, 0.0], [0.0, 0.0, 46.401]], "sites_fractional": [["Ga", 0.0051, 0.5079, 0.6047], ["Ga", 0.1701, 0.8345, 0.6036], ["Ga", 0.9971, 0.9969, 0.6056], ["Ga", 0.1675, 0.3321, 0.6019], ["Ga", 0.336, 0.667, 0.603], ["Ga", 0.328, 0.1612, 0.6029], ["Ga", 0.5002, 0.501, 0.6034], ["Ga", 0.6662, 0.83, 0.6022], ["Ga", 0.5028, 0.9963, 0.6043], ["Ga", 0.6742, 0.3329, 0.6061], ["Ga", 0.83, 0.663, 0.6038], ["Ga", 0.8338, 0.1667, 0.6038], ["N", 0.1703, 0.6689, 0.5898], ["N", 0.3384, 0.0007, 0.5904], ["N", 0.1619, 0.1613, 0.5894], ["N", 0.3349, 0.501, 0.5894], ["N", 0.5014, 0.8319, 0.5893], ["N", 0.5024, 0.3307, 0.5927], ["N", 0.6668, 0.6643, 0.5893], ["N", 0.8323, 0.9991, 0.5904], ["N", 0.6666, 0.1659, 0.5909], ["N", 0.8347, 0.499, 0.5904], ["N", 0.9995, 0.8304, 0.5915], ["N", 0.0005, 0.3372, 0.5915], ["Ga", 0.1669, 0.6668, 0.5483], ["Ga", 0.3344, 1.0, 0.5484], ["Ga", 0.1655, 0.1653, 0.548], ["Ga", 0.3339, 0.5007, 0.548], ["Ga", 0.5001, 0.8333, 0.548], ["Ga", 0.501, 0.333, 0.5494], ["Ga", 0.6668, 0.6663, 0.5479], ["Ga", 0.8337, 0.0, 0.5486], ["Ga", 0.6665, 0.1667, 0.5489], ["Ga", 0.8335, 0.4997, 0.5487], ["Ga", 0.9998, 0.8331, 0.5491], ["Ga", 0.9999, 0.3343, 0.5489], ["N", 0.0, 0.5, 0.5349], ["N", 0.1667, 0.8333, 0.5349], ["N", 0.0, 0.0, 0.5349], ["N", 0.1667, 0.3333, 0.5349], ["N", 0.3333, 0.6667, 0.5349], ["N", 0.3333, 0.1667, 0.5349], ["N", 0.5, 0.5, 0.5349], ["N", 0.6667, 0.8333, 0.5349], ["N", 0.5, 0.0, 0.5349], ["N", 0.6667, 0.3333, 0.5349], ["N", 0.8333, 0.6667, 0.5349], ["N", 0.8333, 0.1667, 0.5349], ["Ga", 0.0, 0.5, 0.4927], ["Ga", 0.1667, 0.8333, 0.4927], ["Ga", 0.0, 0.0, 0.4927], ["Ga", 0.1667, 0.3333, 0.4927], ["Ga", 0.3333, 0.6667, 0.4927], ["Ga", 0.3333, 0.1667, 0.4927], ["Ga", 0.5, 0.5, 0.4927], ["Ga", 0.6667, 0.8333, 0.4927], ["Ga", 0.5, 0.0, 0.4927], ["Ga", 0.6667, 0.3333, 0.4927], ["Ga", 0.8333, 0.6667, 0.4927], ["Ga", 0.8333, 0.1667, 0.4927], ["N", 0.1667, 0.6667, 0.4789], ["N", 0.3333, 1.0, 0.4789], ["N", 0.1667, 0.1667, 0.4789], ["N", 0.3333, 0.5, 0.4789], ["N", 0.5, 0.8333, 0.4789], ["N", 0.5, 0.3333, 0.4789], ["N", 0.6667, 0.6667, 0.4789], ["N", 0.8333, 1.0, 0.4789], ["N", 0.6667, 0.1667, 0.4789], ["N", 0.8333, 0.5, 0.4789], ["N", 0.0, 0.8333, 0.4789], ["N", 1.0, 0.3333, 0.4789], ["Ga", 0.1667, 0.6667, 0.4368], ["Ga", 0.3333, 1.0, 0.4368], ["Ga", 0.1667, 0.1667, 0.4368], ["Ga", 0.3333, 0.5, 0.4368], ["Ga", 0.5, 0.8333, 0.4368], ["Ga", 0.5, 0.3333, 0.4368], ["Ga", 0.6667, 0.6667, 0.4368], ["Ga", 0.8333, 1.0, 0.4368], ["Ga", 0.6667, 0.1667, 0.4368], ["Ga", 0.8333, 0.5, 0.4368], ["Ga", 0.0, 0.8333, 0.4368], ["Ga", 1.0, 0.3333, 0.4368], ["N", 0.0, 0.5, 0.423], ["N", 0.1667, 0.8333, 0.423], ["N", 0.0, 0.0, 0.423], ["N", 0.1667, 0.3333, 0.423], ["N", 0.3333, 0.6667, 0.423], ["N", 0.3333, 0.1667, 0.423], ["N", 0.5, 0.5, 0.423], ["N", 0.6667, 0.8333, 0.423], ["N", 0.5, 0.0, 0.423], ["N", 0.6667, 0.3333, 0.423], ["N", 0.8333, 0.6667, 0.423], ["N", 0.8333, 0.1667, 0.423], ["Ga", 0.0, 0.5, 0.3808], ["Ga", 0.1667, 0.8333, 0.3808], ["Ga", 0.0, 0.0, 0.3808], ["Ga", 0.1667, 0.3333, 0.3808], ["Ga", 0.3333, 0.6667, 0.3808], ["Ga", 0.3333, 0.1667, 0.3808], ["Ga", 0.5, 0.5, 0.3808], ["Ga", 0.6667, 0.8333, 0.3808], ["Ga", 0.5, 0.0, 0.3808], ["Ga", 0.6667, 0.3333, 0.3808], ["Ga", 0.8333, 0.6667, 0.3808], ["Ga", 0.8333, 0.1667, 0.3808], ["N", 0.1667, 0.6667, 0.367], ["N", 0.3333, 1.0, 0.367], ["N", 0.1667, 0.1667, 0.367], ["N", 0.3333, 0.5, 0.367], ["N", 0.5, 0.8333, 0.367], ["N", 0.5, 0.3333, 0.367], ["N", 0.6667, 0.6667, 0.367], ["N", 0.8333, 1.0, 0.367], ["N", 0.6667, 0.1667, 0.367], ["N", 0.8333, 0.5, 0.367], ["N", 0.0, 0.8333, 0.367], ["N", 1.0, 0.3333, 0.367], ["H", 0.3333, 1.0, 0.345], ["H", 0.1667, 0.1667, 0.345], ["H", 0.3333, 0.5, 0.345], ["H", 0.5, 0.8333, 0.345], ["H", 0.6667, 0.6667, 0.345], ["H", 0.6667, 0.1667, 0.345], ["H", 0.8333, 0.5, 0.345], ["H", 0.0, 0.8333, 0.345], ["H", 1.0, 0.3333, 0.345], ["Ga", 0.9964, 0.4954, 0.0012], ["Ga", 0.1652, 0.8327, 0.0013], ["Ga", 1.0, 0.9981, 0.0023], ["Ga", 0.1697, 0.3345, 0.0009], ["Ga", 0.3275, 0.6628, 0.9993], ["Ga", 0.3355, 0.1679, 0.9993], ["Ga", 0.4988, 0.4998, 0.9985], ["Ga", 0.6658, 0.8342, 0.001], ["Ga", 0.5009, 0.0034, 0.9992], ["Ga", 0.6678, 0.3356, 0.0009], ["Ga", 0.8355, 0.6692, 0.9965], ["Ga", 0.8369, 0.1681, 0.0011], ["N", 0.1634, 0.6648, 0.0145], ["N", 0.3326, 0.0001, 0.0135], ["N", 0.1692, 0.1661, 0.0144], ["N", 0.3349, 0.5019, 0.0139], ["N", 0.4955, 0.8327, 0.0126], ["N", 0.5005, 0.3351, 0.0139], ["N", 0.6674, 0.666, 0.0121], ["N", 0.8322, 0.9989, 0.0148], ["N", 0.6693, 0.168, 0.0139], ["N", 0.833, 0.504, 0.0136], ["N", 0.9978, 0.8306, 0.0139], ["N", 0.0035, 0.3344, 0.0149], ["Ga", 0.1665, 0.6662, 0.0561], ["Ga", 0.3334, 0.0005, 0.0557], ["Ga", 0.1677, 0.1668, 0.0561], ["Ga", 0.3339, 0.5005, 0.0557], ["Ga", 0.4989, 0.8332, 0.0553], ["Ga", 0.4999, 0.3338, 0.0557], ["Ga", 0.6672, 0.6659, 0.0549], ["Ga", 0.8331, 1.0, 0.0564], ["Ga", 0.6671, 0.1668, 0.0559], ["Ga", 0.8334, 0.5013, 0.0556], ["Ga", 0.999, 0.832, 0.0559], ["Ga", 0.0008, 0.3337, 0.0564], ["N", 0.0, 0.5, 0.0698], ["N", 0.1667, 0.8333, 0.0698], ["N", 0.0, 0.0, 0.0698], ["N", 0.1667, 0.3333, 0.0698], ["N", 0.3333, 0.6667, 0.0698], ["N", 0.3333, 0.1667, 0.0698], ["N", 0.5, 0.5, 0.0698], ["N", 0.6667, 0.8333, 0.0698], ["N", 0.5, 0.0, 0.0698], ["N", 0.6667, 0.3333, 0.0698], ["N", 0.8333, 0.6667, 0.0698], ["N", 0.8333, 0.1667, 0.0698], ["Ga", 0.0, 0.5, 0.1119], ["Ga", 0.1667, 0.8333, 0.1119], ["Ga", 0.0, 0.0, 0.1119], ["Ga", 0.1667, 0.3333, 0.1119], ["Ga", 0.3333, 0.6667, 0.1119], ["Ga", 0.3333, 0.1667, 0.1119], ["Ga", 0.5, 0.5, 0.1119], ["Ga", 0.6667, 0.8333, 0.1119], ["Ga", 0.5, 0.0, 0.1119], ["Ga", 0.6667, 0.3333, 0.1119], ["Ga", 0.8333, 0.6667, 0.1119], ["Ga", 0.8333, 0.1667, 0.1119], ["N", 0.1667, 0.6667, 0.1257], ["N", 0.3333, 1.0, 0.1257], ["N", 0.1667, 0.1667, 0.1257], ["N", 0.3333, 0.5, 0.1257], ["N", 0.5, 0.8333, 0.1257], ["N", 0.5, 0.3333, 0.1257], ["N", 0.6667, 0.6667, 0.1257], ["N", 0.8333, 1.0, 0.1257], ["N", 0.6667, 0.1667, 0.1257], ["N", 0.8333, 0.5, 0.1257], ["N", 0.0, 0.8333, 0.1257], ["N", 1.0, 0.3333, 0.1257], ["Ga", 0.1667, 0.6667, 0.1679], ["Ga", 0.3333, 1.0, 0.1679], ["Ga", 0.1667, 0.1667, 0.1679], ["Ga", 0.3333, 0.5, 0.1679], ["Ga", 0.5, 0.8333, 0.1679], ["Ga", 0.5, 0.3333, 0.1679], ["Ga", 0.6667, 0.6667, 0.1679], ["Ga", 0.8333, 1.0, 0.1679], ["Ga", 0.6667, 0.1667, 0.1679], ["Ga", 0.8333, 0.5, 0.1679], ["Ga", 0.0, 0.8333, 0.1679], ["Ga", 1.0, 0.3333, 0.1679], ["N", 0.0, 0.5, 0.1817], ["N", 0.1667, 0.8333, 0.1817], ["N", 0.0, 0.0, 0.1817], ["N", 0.1667, 0.3333, 0.1817], ["N", 0.3333, 0.6667, 0.1817], ["N", 0.3333, 0.1667, 0.1817], ["N", 0.5, 0.5, 0.1817], ["N", 0.6667, 0.8333, 0.1817], ["N", 0.5, 0.0, 0.1817], ["N", 0.6667, 0.3333, 0.1817], ["N", 0.8333, 0.6667, 0.1817], ["N", 0.8333, 0.1667, 0.1817], ["Ga", 0.0, 0.5, 0.2239], ["Ga", 0.1667, 0.8333, 0.2239], ["Ga", 0.0, 0.0, 0.2239], ["Ga", 0.1667, 0.3333, 0.2239], ["Ga", 0.3333, 0.6667, 0.2239], ["Ga", 0.3333, 0.1667, 0.2239], ["Ga", 0.5, 0.5, 0.2239], ["Ga", 0.6667, 0.8333, 0.2239], ["Ga", 0.5, 0.0, 0.2239], ["Ga", 0.6667, 0.3333, 0.2239], ["Ga", 0.8333, 0.6667, 0.2239], ["Ga", 0.8333, 0.1667, 0.2239], ["N", 0.1667, 0.6667, 0.2377], ["N", 0.3333, 1.0, 0.2377], ["N", 0.1667, 0.1667, 0.2377], ["N", 0.3333, 0.5, 0.2377], ["N", 0.5, 0.8333, 0.2377], ["N", 0.5, 0.3333, 0.2377], ["N", 0.6667, 0.6667, 0.2377], ["N", 0.8333, 1.0, 0.2377], ["N", 0.6667, 0.1667, 0.2377], ["N", 0.8333, 0.5, 0.2377], ["N", 0.0, 0.8333, 0.2377], ["N", 1.0, 0.3333, 0.2377], ["H", 0.3333, 1.0, 0.2597], ["H", 0.1667, 0.1667, 0.2597], ["H", 0.3333, 0.5, 0.2597], ["H", 0.5, 0.8333, 0.2597], ["H", 0.6667, 0.6667, 0.2597], ["H", 0.6667, 0.1667, 0.2597], ["H", 0.8333, 0.5, 0.2597], ["H", 0.0, 0.8333, 0.2597], ["H", 1.0, 0.3333, 0.2597], ["Ta", 0.5419, 0.8499, 0.6691], ["O", 0.7901, 0.7371, 0.6903], ["O", 0.9896, 0.2902, 0.9083], ["O", 0.3002, 0.2284, 0.8272], ["Ta", 0.209, 0.9935, 0.6733], ["O", 0.0091, 0.935, 0.8236], ["O", 0.4491, 0.6316, 0.7979], ["O", 0.8823, 0.1831, 0.9629], ["O", 0.6751, 0.3447, 0.9611], ["O", 0.7192, 0.4843, 0.9131], ["O", 0.1838, 0.3597, 0.7837], ["Al", 0.885, 0.0484, 0.664], ["O", 0.905, 0.3268, 0.6928], ["O", 0.4684, 0.4854, 0.9591], ["Ta", 0.5246, 0.1873, 0.9358], ["O", 0.1364, 0.4303, 0.8526], ["Al", 0.0884, 0.1274, 0.7154], ["O", 0.2035, 0.3384, 0.6398], ["Ta", 0.2072, 0.6966, 0.6704], ["O", 0.508, 0.0443, 0.9606], ["O", 0.2033, 0.8616, 0.6427], ["O", 0.3881, 0.075, 0.7346], ["O", 0.5344, 0.182, 0.838], ["Al", 0.9647, 0.8623, 0.7867], ["O", 0.3305, 0.5793, 0.7449], ["Al", 0.8247, 0.4193, 0.9361], ["O", 0.778, 0.7974, 0.7942], ["O", 0.6556, 0.3535, 0.7393], ["O", 0.9347, 0.1398, 0.8027], ["O", 0.7274, 0.2523, 0.9181], ["Ta", 0.4383, 0.5384, 0.7217], ["O", 0.967, 0.9744, 0.6443], ["Al", 0.0708, 0.5078, 0.8297], ["O", 0.9169, 0.7754, 0.7495], ["O", 0.1623, 0.1898, 0.9157], ["Ta", 0.0451, 0.7924, 0.8452], ["O", 0.1774, 0.3085, 0.9614], ["O", 0.1443, 0.5374, 0.6905], ["O", 0.1177, 0.3046, 0.729], ["Ta", 0.614, 0.6379, 0.7875], ["O", 0.3803, 0.8076, 0.6912], ["O", 0.9911, 0.0677, 0.7486], ["O", 0.1137, 0.7839, 0.6908], ["Ta", 0.6634, 0.8534, 0.9225], ["O", 0.9274, 0.7447, 0.8768], ["O", 0.8997, 0.3759, 0.8185], ["Ta", 0.425, 0.8823, 0.8947], ["O", 0.7217, 0.7393, 0.9061], ["O", 0.6315, 0.9938, 0.902], ["O", 0.5346, 0.6691, 0.6894], ["Ta", 0.3395, 0.3312, 0.6635], ["O", 0.4383, 0.8846, 0.8555], ["Al", 0.4872, 0.0064, 0.8278], ["O", 0.2734, 0.6328, 0.9607], ["O", 0.6626, 0.8465, 0.9616], ["Ta", 0.842, 0.6642, 0.9156], ["O", 0.2951, 0.4312, 0.6905], ["Ta", 0.4962, 0.239, 0.7129], ["O", 0.9986, 0.7254, 0.8013], ["Al", 0.7567, 0.2181, 0.6694], ["O", 0.2025, 0.9595, 0.8554], ["O", 0.5406, 0.9787, 0.6427], ["O", 0.1525, 0.5795, 0.7949], ["O", 0.8521, 0.0281, 0.9155], ["Ta", 0.1422, 0.6629, 0.9414], ["O", 0.2544, 0.1792, 0.6953], ["Ta", 0.8224, 0.1842, 0.8252], ["O", 0.0192, 0.571, 0.6433], ["O", 0.4424, 0.1913, 0.7821], ["O", 0.7784, 0.6118, 0.6425], ["O", 0.3396, 0.6936, 0.6424], ["Ta", 0.8297, 0.3825, 0.7276], ["O", 0.4381, 0.3734, 0.7298], ["Al", 0.2804, 0.5419, 0.7818], ["O", 0.8608, 0.5435, 0.697], ["O", 0.239, 0.7539, 0.9071], ["O", 0.6031, 0.6315, 0.7477], ["O", 0.6487, 0.0573, 0.8111], ["O", 0.6444, 0.7881, 0.6417], ["O", 0.6528, 0.2172, 0.6985], ["O", 0.3575, 0.9334, 0.8022], ["Al", 0.1517, 0.0798, 0.8412], ["O", 0.4743, 0.7504, 0.9113], ["Al", 0.8502, 0.515, 0.6591], ["O", 0.8201, 0.1622, 0.8638], ["Al", 0.0846, 0.3559, 0.6953], ["O", 0.9543, 0.5398, 0.7486], ["O", 0.5121, 0.3423, 0.6779], ["Ta", 0.4775, 0.2815, 0.8154], ["O", 0.1517, 0.8094, 0.9613], ["Ta", 0.295, 0.9772, 0.7687], ["O", 0.7181, 0.9831, 0.6836], ["O", 0.0043, 0.0017, 0.9626], ["Al", 0.0688, 0.6573, 0.7752], ["Al", 0.7994, 0.1566, 0.9016], ["O", 0.7438, 0.3417, 0.6446], ["O", 0.8491, 0.6854, 0.9562], ["Ta", 0.3477, 0.3452, 0.9337], ["Ta", 0.0156, 0.2306, 0.766], ["O", 0.3692, 0.1928, 0.9596], ["O", 0.0517, 0.9537, 0.7028], ["O", 0.4623, 0.2978, 0.9129], ["O", 0.1421, 0.9937, 0.7758], ["O", 0.6019, 0.4788, 0.806], ["O", 0.4329, 0.0495, 0.9061], ["O", 0.2841, 0.146, 0.6422], ["O", 0.873, 0.2679, 0.7521], ["O", 0.315, 0.4404, 0.9017], ["O", 0.0887, 0.1642, 0.8621], ["O", 0.978, 0.4875, 0.9612], ["Ta", 0.9353, 0.7492, 0.7116], ["Ta", 0.139, 0.3225, 0.8835], ["O", 0.1991, 0.7938, 0.7547], ["O", 0.8369, 0.1567, 0.6435], ["O", 0.0923, 0.6547, 0.8471], ["O", 0.0179, 0.1732, 0.6852], ["Ta", 0.0072, 0.145, 0.9422], ["Al", 0.655, 0.6519, 0.6625], ["O", 0.4951, 0.5036, 0.6435], ["O", 0.971, 0.5807, 0.9164], ["O", 0.3839, 0.0526, 0.6832]]}, "structure_after_r2scan": {"lattice_angstrom": [[9.567, 5.524, 0.0], [-9.567, 5.524, 0.0], [0.0, 0.0, 46.401]], "sites_fractional": [["Ga", 0.006, 0.5082, 0.6046], ["Ga", 0.1709, 0.8352, 0.6046], ["Ga", 0.9973, 0.9972, 0.6063], ["Ga", 0.1682, 0.3322, 0.6024], ["Ga", 0.3363, 0.6675, 0.6035], ["Ga", 0.3282, 0.1608, 0.6037], ["Ga", 0.5009, 0.5015, 0.6042], ["Ga", 0.6665, 0.8296, 0.6029], ["Ga", 0.5037, 0.9968, 0.6049], ["Ga", 0.6739, 0.3327, 0.6058], ["Ga", 0.8305, 0.6644, 0.6037], ["Ga", 0.8342, 0.1667, 0.6043], ["N", 0.1712, 0.6702, 0.5901], ["N", 0.3389, 0.0007, 0.5909], ["N", 0.1626, 0.1614, 0.5898], ["N", 0.3357, 0.5015, 0.5898], ["N", 0.5022, 0.8324, 0.5898], ["N", 0.5022, 0.3309, 0.5929], ["N", 0.6667, 0.6645, 0.5895], ["N", 0.8326, 0.9991, 0.5908], ["N", 0.6675, 0.166, 0.5911], ["N", 0.8354, 0.4998, 0.5905], ["N", 0.0007, 0.8315, 0.5919], ["N", 0.001, 0.337, 0.5917], ["Ga", 0.1672, 0.6673, 0.5485], ["Ga", 0.3345, 0.0, 0.5488], ["Ga", 0.1655, 0.1652, 0.5484], ["Ga", 0.334, 0.5008, 0.5483], ["Ga", 0.5002, 0.8334, 0.5483], ["Ga", 0.5007, 0.333, 0.5495], ["Ga", 0.6666, 0.6663, 0.548], ["Ga", 0.8337, 1.0, 0.5488], ["Ga", 0.6665, 0.1666, 0.549], ["Ga", 0.8336, 0.4999, 0.5487], ["Ga", 0.0002, 0.8335, 0.5493], ["Ga", 0.9999, 0.3342, 0.549], ["N", 0.0, 0.5, 0.5349], ["N", 0.1667, 0.8333, 0.5349], ["N", 0.0, 0.0, 0.5349], ["N", 0.1667, 0.3333, 0.5349], ["N", 0.3333, 0.6667, 0.5349], ["N", 0.3333, 0.1667, 0.5349], ["N", 0.5, 0.5, 0.5349], ["N", 0.6667, 0.8333, 0.5349], ["N", 0.5, 0.0, 0.5349], ["N", 0.6667, 0.3333, 0.5349], ["N", 0.8333, 0.6667, 0.5349], ["N", 0.8333, 0.1667, 0.5349], ["Ga", 0.0, 0.5, 0.4927], ["Ga", 0.1667, 0.8333, 0.4927], ["Ga", 0.0, 0.0, 0.4927], ["Ga", 0.1667, 0.3333, 0.4927], ["Ga", 0.3333, 0.6667, 0.4927], ["Ga", 0.3333, 0.1667, 0.4927], ["Ga", 0.5, 0.5, 0.4927], ["Ga", 0.6667, 0.8333, 0.4927], ["Ga", 0.5, 0.0, 0.4927], ["Ga", 0.6667, 0.3333, 0.4927], ["Ga", 0.8333, 0.6667, 0.4927], ["Ga", 0.8333, 0.1667, 0.4927], ["N", 0.1667, 0.6667, 0.4789], ["N", 0.3333, 1.0, 0.4789], ["N", 0.1667, 0.1667, 0.4789], ["N", 0.3333, 0.5, 0.4789], ["N", 0.5, 0.8333, 0.4789], ["N", 0.5, 0.3333, 0.4789], ["N", 0.6667, 0.6667, 0.4789], ["N", 0.8333, 1.0, 0.4789], ["N", 0.6667, 0.1667, 0.4789], ["N", 0.8333, 0.5, 0.4789], ["N", 0.0, 0.8333, 0.4789], ["N", 1.0, 0.3333, 0.4789], ["Ga", 0.1667, 0.6667, 0.4368], ["Ga", 0.3333, 1.0, 0.4368], ["Ga", 0.1667, 0.1667, 0.4368], ["Ga", 0.3333, 0.5, 0.4368], ["Ga", 0.5, 0.8333, 0.4368], ["Ga", 0.5, 0.3333, 0.4368], ["Ga", 0.6667, 0.6667, 0.4368], ["Ga", 0.8333, 1.0, 0.4368], ["Ga", 0.6667, 0.1667, 0.4368], ["Ga", 0.8333, 0.5, 0.4368], ["Ga", 0.0, 0.8333, 0.4368], ["Ga", 1.0, 0.3333, 0.4368], ["N", 0.0, 0.5, 0.423], ["N", 0.1667, 0.8333, 0.423], ["N", 0.0, 0.0, 0.423], ["N", 0.1667, 0.3333, 0.423], ["N", 0.3333, 0.6667, 0.423], ["N", 0.3333, 0.1667, 0.423], ["N", 0.5, 0.5, 0.423], ["N", 0.6667, 0.8333, 0.423], ["N", 0.5, 0.0, 0.423], ["N", 0.6667, 0.3333, 0.423], ["N", 0.8333, 0.6667, 0.423], ["N", 0.8333, 0.1667, 0.423], ["Ga", 0.0, 0.5, 0.3808], ["Ga", 0.1667, 0.8333, 0.3808], ["Ga", 0.0, 0.0, 0.3808], ["Ga", 0.1667, 0.3333, 0.3808], ["Ga", 0.3333, 0.6667, 0.3808], ["Ga", 0.3333, 0.1667, 0.3808], ["Ga", 0.5, 0.5, 0.3808], ["Ga", 0.6667, 0.8333, 0.3808], ["Ga", 0.5, 0.0, 0.3808], ["Ga", 0.6667, 0.3333, 0.3808], ["Ga", 0.8333, 0.6667, 0.3808], ["Ga", 0.8333, 0.1667, 0.3808], ["N", 0.1667, 0.6667, 0.367], ["N", 0.3333, 1.0, 0.367], ["N", 0.1667, 0.1667, 0.367], ["N", 0.3333, 0.5, 0.367], ["N", 0.5, 0.8333, 0.367], ["N", 0.5, 0.3333, 0.367], ["N", 0.6667, 0.6667, 0.367], ["N", 0.8333, 1.0, 0.367], ["N", 0.6667, 0.1667, 0.367], ["N", 0.8333, 0.5, 0.367], ["N", 0.0, 0.8333, 0.367], ["N", 1.0, 0.3333, 0.367], ["H", 0.3333, 1.0, 0.345], ["H", 0.1667, 0.1667, 0.345], ["H", 0.3333, 0.5, 0.345], ["H", 0.5, 0.8333, 0.345], ["H", 0.6667, 0.6667, 0.345], ["H", 0.6667, 0.1667, 0.345], ["H", 0.8333, 0.5, 0.345], ["H", 0.0, 0.8333, 0.345], ["H", 1.0, 0.3333, 0.345], ["Ga", 0.9954, 0.496, 0.0016], ["Ga", 0.164, 0.8326, 0.0015], ["Ga", 0.9987, 0.9985, 0.0023], ["Ga", 0.1679, 0.3342, 0.001], ["Ga", 0.3259, 0.6627, 0.9995], ["Ga", 0.3342, 0.1683, 0.9995], ["Ga", 0.4971, 0.4996, 0.9986], ["Ga", 0.6642, 0.8345, 0.0009], ["Ga", 0.4998, 0.0041, 0.9996], ["Ga", 0.6667, 0.3359, 0.0013], ["Ga", 0.8338, 0.669, 0.9968], ["Ga", 0.8359, 0.1683, 0.0015], ["N", 0.1624, 0.6651, 0.0147], ["N", 0.3312, 0.0005, 0.0136], ["N", 0.1679, 0.1663, 0.0144], ["N", 0.3334, 0.5018, 0.0139], ["N", 0.4942, 0.8329, 0.0127], ["N", 0.4993, 0.3353, 0.014], ["N", 0.6659, 0.6663, 0.0121], ["N", 0.831, 0.9987, 0.0149], ["N", 0.6686, 0.1684, 0.0141], ["N", 0.8321, 0.5042, 0.0139], ["N", 0.9968, 0.8311, 0.0139], ["N", 0.0028, 0.3349, 0.0151], ["Ga", 0.1663, 0.6663, 0.0562], ["Ga", 0.3331, 0.0005, 0.0557], ["Ga", 0.1675, 0.1669, 0.0561], ["Ga", 0.3337, 0.5005, 0.0557], ["Ga", 0.4986, 0.8332, 0.0553], ["Ga", 0.4997, 0.3339, 0.0557], ["Ga", 0.6669, 0.6659, 0.0549], ["Ga", 0.8329, 0.9999, 0.0564], ["Ga", 0.667, 0.1669, 0.056], ["Ga", 0.8332, 0.5014, 0.0557], ["Ga", 0.9989, 0.832, 0.0559], ["Ga", 0.0009, 0.3339, 0.0565], ["N", 0.0, 0.5, 0.0698], ["N", 0.1667, 0.8333, 0.0698], ["N", 0.0, 0.0, 0.0698], ["N", 0.1667, 0.3333, 0.0698], ["N", 0.3333, 0.6667, 0.0698], ["N", 0.3333, 0.1667, 0.0698], ["N", 0.5, 0.5, 0.0698], ["N", 0.6667, 0.8333, 0.0698], ["N", 0.5, 0.0, 0.0698], ["N", 0.6667, 0.3333, 0.0698], ["N", 0.8333, 0.6667, 0.0698], ["N", 0.8333, 0.1667, 0.0698], ["Ga", 0.0, 0.5, 0.1119], ["Ga", 0.1667, 0.8333, 0.1119], ["Ga", 0.0, 0.0, 0.1119], ["Ga", 0.1667, 0.3333, 0.1119], ["Ga", 0.3333, 0.6667, 0.1119], ["Ga", 0.3333, 0.1667, 0.1119], ["Ga", 0.5, 0.5, 0.1119], ["Ga", 0.6667, 0.8333, 0.1119], ["Ga", 0.5, 0.0, 0.1119], ["Ga", 0.6667, 0.3333, 0.1119], ["Ga", 0.8333, 0.6667, 0.1119], ["Ga", 0.8333, 0.1667, 0.1119], ["N", 0.1667, 0.6667, 0.1257], ["N", 0.3333, 1.0, 0.1257], ["N", 0.1667, 0.1667, 0.1257], ["N", 0.3333, 0.5, 0.1257], ["N", 0.5, 0.8333, 0.1257], ["N", 0.5, 0.3333, 0.1257], ["N", 0.6667, 0.6667, 0.1257], ["N", 0.8333, 1.0, 0.1257], ["N", 0.6667, 0.1667, 0.1257], ["N", 0.8333, 0.5, 0.1257], ["N", 0.0, 0.8333, 0.1257], ["N", 1.0, 0.3333, 0.1257], ["Ga", 0.1667, 0.6667, 0.1679], ["Ga", 0.3333, 1.0, 0.1679], ["Ga", 0.1667, 0.1667, 0.1679], ["Ga", 0.3333, 0.5, 0.1679], ["Ga", 0.5, 0.8333, 0.1679], ["Ga", 0.5, 0.3333, 0.1679], ["Ga", 0.6667, 0.6667, 0.1679], ["Ga", 0.8333, 1.0, 0.1679], ["Ga", 0.6667, 0.1667, 0.1679], ["Ga", 0.8333, 0.5, 0.1679], ["Ga", 0.0, 0.8333, 0.1679], ["Ga", 1.0, 0.3333, 0.1679], ["N", 0.0, 0.5, 0.1817], ["N", 0.1667, 0.8333, 0.1817], ["N", 0.0, 0.0, 0.1817], ["N", 0.1667, 0.3333, 0.1817], ["N", 0.3333, 0.6667, 0.1817], ["N", 0.3333, 0.1667, 0.1817], ["N", 0.5, 0.5, 0.1817], ["N", 0.6667, 0.8333, 0.1817], ["N", 0.5, 0.0, 0.1817], ["N", 0.6667, 0.3333, 0.1817], ["N", 0.8333, 0.6667, 0.1817], ["N", 0.8333, 0.1667, 0.1817], ["Ga", 0.0, 0.5, 0.2239], ["Ga", 0.1667, 0.8333, 0.2239], ["Ga", 0.0, 0.0, 0.2239], ["Ga", 0.1667, 0.3333, 0.2239], ["Ga", 0.3333, 0.6667, 0.2239], ["Ga", 0.3333, 0.1667, 0.2239], ["Ga", 0.5, 0.5, 0.2239], ["Ga", 0.6667, 0.8333, 0.2239], ["Ga", 0.5, 0.0, 0.2239], ["Ga", 0.6667, 0.3333, 0.2239], ["Ga", 0.8333, 0.6667, 0.2239], ["Ga", 0.8333, 0.1667, 0.2239], ["N", 0.1667, 0.6667, 0.2377], ["N", 0.3333, 1.0, 0.2377], ["N", 0.1667, 0.1667, 0.2377], ["N", 0.3333, 0.5, 0.2377], ["N", 0.5, 0.8333, 0.2377], ["N", 0.5, 0.3333, 0.2377], ["N", 0.6667, 0.6667, 0.2377], ["N", 0.8333, 1.0, 0.2377], ["N", 0.6667, 0.1667, 0.2377], ["N", 0.8333, 0.5, 0.2377], ["N", 0.0, 0.8333, 0.2377], ["N", 1.0, 0.3333, 0.2377], ["H", 0.3333, 1.0, 0.2597], ["H", 0.1667, 0.1667, 0.2597], ["H", 0.3333, 0.5, 0.2597], ["H", 0.5, 0.8333, 0.2597], ["H", 0.6667, 0.6667, 0.2597], ["H", 0.6667, 0.1667, 0.2597], ["H", 0.8333, 0.5, 0.2597], ["H", 0.0, 0.8333, 0.2597], ["H", 1.0, 0.3333, 0.2597], ["Ta", 0.5394, 0.8488, 0.6692], ["O", 0.7923, 0.7294, 0.6928], ["O", 0.9838, 0.2962, 0.9082], ["O", 0.2813, 0.2387, 0.8328], ["Ta", 0.2074, 0.9923, 0.6751], ["O", 0.9923, 0.9361, 0.8256], ["O", 0.4355, 0.6484, 0.7981], ["O", 0.8821, 0.186, 0.9635], ["O", 0.6726, 0.3456, 0.9617], ["O", 0.7113, 0.4823, 0.9141], ["O", 0.1849, 0.3708, 0.7843], ["Al", 0.8813, 0.0472, 0.6646], ["O", 0.9032, 0.3235, 0.693], ["O", 0.4634, 0.4841, 0.9594], ["Ta", 0.5203, 0.1889, 0.9362], ["O", 0.1284, 0.4356, 0.8522], ["Al", 0.0828, 0.1244, 0.7167], ["O", 0.1997, 0.3368, 0.6405], ["Ta", 0.2044, 0.6944, 0.671], ["O", 0.5058, 0.0482, 0.9614], ["O", 0.2016, 0.8606, 0.6439], ["O", 0.3878, 0.0886, 0.7381], ["O", 0.514, 0.1907, 0.8411], ["Al", 0.9493, 0.8693, 0.7883], ["O", 0.3244, 0.5842, 0.7439], ["Al", 0.822, 0.4197, 0.9366], ["O", 0.7636, 0.807, 0.796], ["O", 0.6543, 0.3554, 0.7402], ["O", 0.9269, 0.1542, 0.8025], ["O", 0.7228, 0.253, 0.9186], ["Ta", 0.4358, 0.5407, 0.7223], ["O", 0.9665, 0.9759, 0.645], ["Al", 0.0668, 0.5184, 0.8292], ["O", 0.9068, 0.7907, 0.7512], ["O", 0.1571, 0.1927, 0.9151], ["Ta", 0.0365, 0.7959, 0.8454], ["O", 0.1734, 0.3085, 0.9616], ["O", 0.1406, 0.5354, 0.6913], ["O", 0.1224, 0.3071, 0.7293], ["Ta", 0.5993, 0.6476, 0.7898], ["O", 0.3786, 0.8042, 0.6917], ["O", 0.98, 0.0737, 0.7492], ["O", 0.1119, 0.7802, 0.6918], ["Ta", 0.6584, 0.8551, 0.9225], ["O", 0.9167, 0.7365, 0.8767], ["O", 0.8917, 0.3921, 0.8201], ["Ta", 0.4196, 0.8846, 0.8942], ["O", 0.7156, 0.7387, 0.9069], ["O", 0.625, 0.9957, 0.9023], ["O", 0.5367, 0.6699, 0.6902], ["Ta", 0.3383, 0.3311, 0.6639], ["O", 0.439, 0.8958, 0.855], ["Al", 0.4785, 0.0224, 0.8288], ["O", 0.2698, 0.6332, 0.9611], ["O", 0.659, 0.8497, 0.9617], ["Ta", 0.8348, 0.6617, 0.9159], ["O", 0.2944, 0.4319, 0.6906], ["Ta", 0.4942, 0.2435, 0.7144], ["O", 0.9838, 0.7291, 0.8016], ["Al", 0.7553, 0.2209, 0.6694], ["O", 0.1858, 0.9647, 0.8578], ["O", 0.5393, 0.9813, 0.6435], ["O", 0.1365, 0.5832, 0.7929], ["O", 0.8464, 0.0318, 0.9155], ["Ta", 0.139, 0.6619, 0.9413], ["O", 0.2491, 0.1788, 0.6954], ["Ta", 0.8144, 0.2, 0.8248], ["O", 0.0194, 0.569, 0.6434], ["O", 0.4171, 0.2025, 0.7861], ["O", 0.7816, 0.6181, 0.6426], ["O", 0.3399, 0.6937, 0.643], ["Ta", 0.8267, 0.3904, 0.7253], ["O", 0.4341, 0.3741, 0.7307], ["Al", 0.272, 0.5532, 0.7806], ["O", 0.8531, 0.5354, 0.6953], ["O", 0.2338, 0.7552, 0.907], ["O", 0.5904, 0.6288, 0.7501], ["O", 0.6383, 0.0841, 0.8105], ["O", 0.6456, 0.7883, 0.6425], ["O", 0.6561, 0.2244, 0.6994], ["O", 0.3421, 0.9423, 0.8045], ["Al", 0.1314, 0.0814, 0.8434], ["O", 0.4686, 0.7533, 0.9116], ["Al", 0.85, 0.5173, 0.6579], ["O", 0.8069, 0.1694, 0.8633], ["Al", 0.084, 0.3538, 0.6955], ["O", 0.9455, 0.5752, 0.7438], ["O", 0.5102, 0.3436, 0.679], ["Ta", 0.4572, 0.2931, 0.8195], ["O", 0.1484, 0.8068, 0.9617], ["Ta", 0.2831, 0.9915, 0.7714], ["O", 0.7148, 0.9789, 0.6844], ["O", 0.0004, 0.0041, 0.9626], ["Al", 0.0545, 0.6672, 0.7745], ["Al", 0.7927, 0.1581, 0.9011], ["O", 0.7413, 0.3426, 0.6446], ["O", 0.8446, 0.6832, 0.9567], ["Ta", 0.342, 0.3473, 0.9333], ["Ta", 0.0175, 0.2427, 0.7661], ["O", 0.3647, 0.1936, 0.9599], ["O", 0.057, 0.9514, 0.706], ["O", 0.457, 0.2985, 0.9132], ["O", 0.1296, 0.0063, 0.7791], ["O", 0.5814, 0.4908, 0.8102], ["O", 0.4244, 0.0476, 0.9073], ["O", 0.2868, 0.1454, 0.6432], ["O", 0.8931, 0.3069, 0.7531], ["O", 0.3067, 0.4433, 0.9021], ["O", 0.0591, 0.1596, 0.8636], ["O", 0.976, 0.4877, 0.9618], ["Ta", 0.9359, 0.7426, 0.7155], ["Ta", 0.1302, 0.3265, 0.883], ["O", 0.186, 0.8101, 0.7558], ["O", 0.8347, 0.1564, 0.6441], ["O", 0.099, 0.6691, 0.8465], ["O", 0.012, 0.1686, 0.6865], ["Ta", 0.003, 0.146, 0.942], ["Al", 0.6595, 0.6544, 0.6638], ["O", 0.4965, 0.5038, 0.6443], ["O", 0.9645, 0.5793, 0.917], ["O", 0.3805, 0.0505, 0.6865]]}, "definitions": "The barrier for holes is the channel's valence edge less the insulator's, and that for electrons is the insulator's conduction edge less the channel's. By our own rule, the glass's valence edge passes over one filled level for every 20 anions, which in oxides usually puts it 0.2 to 0.7 eV under the highest, and with nitrogen can put it further. Its conduction edge passes over up to as many empty levels that are spread over fewer than ten atoms.", "run_times": ["r²SCAN and HSE06 on the channel's crystal (4 atoms): 11 s on 16 vCPUs (Intel Xeon).", "melt, quench and vibrations of the glass with PET-MAD, 6 runs (105 atoms): 1,544 to 1,998 s each on 4 vCPUs (AMD EPYC, Intel Xeon).", "r²SCAN relaxation of the glass in the DFT code, 6 runs (105 atoms): 143 to 488 s each on 16 vCPUs (AMD EPYC).", "levels of the glass in the DFT code, once with HSE06 and twice with dielectric-dependent PBE0, 6 runs (105 atoms): 181 to 343 s each on 16 vCPUs (AMD EPYC).", "melt and quench of the insulator on the channel with PET-MAD, 10 runs (289 atoms): 685 to 1,797 s each on 16 vCPUs (AMD EPYC, Intel Xeon).", "r²SCAN relaxation of the stack in the DFT code, 10 runs (379 atoms): 431 to 645 s each on 16 vCPUs (AMD EPYC, Intel Xeon)."]}